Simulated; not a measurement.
{"property": "formation energy and charge levels of a defect in a 2D semiconductor or insulator", "host": "monolayer GaSe (GaSe type)", "formula": "GaSe", "defect": "a vacancy on a site of Ga beside an adatom of H", "symbol": "v_Ga–H_ad", "series": ["Atoms on a site of Ga, beside an adatom of H, in monolayer GaSe, with what is put in changing", "Monolayers with a vacancy on the site of a cation beside H as an adatom, with the host changing"], "method": "Plane-wave PAW DFT in our DFT code, on a free-standing monolayer that repeats only in its plane, with no symmetry and no vibrations. r²SCAN+rVV10 made 107 rough relaxations in a cell of 48 sites at one k-point, from different sites, remade bonds, random moves and net spins, and from the lowest neutral shapes among 120 relaxations in a learned potential. The search had no starts from the learned potential PET-MAD. In 3,051 other cases its starts gave a neutral form over 0.1 eV (4% of a typical gap) below the other first starts' in 1.0%, and such a form of another defect in 2.4%. That test covered only neutral states. r²SCAN+rVV10 relaxed the lowest few at each charge in the main cell of 144 sites at Γ, and HSE06, which has no dispersion here, relaxed the lowest few of those, and each charge's shape at the next. r²SCAN+rVV10 also tried HSE06's lowest. rev-vdW-DF2 relaxed only r²SCAN+rVV10's lowest, or failing that HSE06's. Each of these three functionals has its own lattice, which is held. Forces were brought under 0.025 eV/Å. The charges from −2 to +2 were tried. The screened hybrid is a single point on HSE06's structure. It is r²SCAN with a share of exact exchange that follows the sheet's calculated screening, from 13% at short range to 100% at long range. Spin–orbit coupling is only in the values that name it, which are single points with any moment along the normal. Each listed charge's lowest state in the main cell was tested by our DFT code's search for lower electronic states. A charged cell is corrected to a lone defect by our own form of the dielectric-slab correction (after Komsa and others, Phys. Rev. X 4, 031044), with r²SCAN+rVV10's static polarisabilities and the far atoms' potentials.", "lab_check_and_known_error": "This kind missed its lab check for levels, sites and ionisation energies, and passed it for the type of doping. The levels were measured by tunnelling in Mo and W dichalcogenides on substrates, while these sheets are free, and are themselves uncertain by 0.1 to 0.35 eV. With spin–orbit shifts added, HSE06's one-electron levels missed 21 measured depths by 0.30 eV on average (14% of the gap, against a mark of 10%), mostly by being shallower, and ordered 87% of clearly different pairs rightly. Its charge transition levels missed 12 by 0.29 eV (15%), the screened hybrid's by 0.27 (14%), and both ordered only 55% rightly. HSE06 had the measured type of doping in 24 of 26 cases, and the site, shape or spin in 10 of 14, some of them measured on thicker crystals, and two hosts' ionisation energies missed by 3% on average. Before doubtful measurements were set aside those were 25 of 29, 10 of 15 and, for three hosts, 6%. No formation energy was checked against a measurement. In r²SCAN+rVV10, and mostly in Mo and W dichalcogenides, a cell about twice as large moved formation energies and levels by 0.02 eV on average (under 1% of the mean energy or gap), though a shallow carrier's can move by 0.2. In that functional VASP repeated 49 formation energies to 0.02 eV on average (0.7% of their mean size), and 99 levels to under 0.01 eV (0.3% of the gap). In 59 cases from across this kind, a search with three times the starts found an HSE06 state that was over 0.1 eV lower (4% of a typical gap) at 10 of 195 charges, by up to 0.85 eV, though at none in a Mo or W dichalcogenide.", "definitions": "A defect counts as named while its guests stay near their sites and no other atom leaves its own by most of a bond. Other defects of the same atoms, such as swaps, weren't searched in full. Charge transition levels are thermodynamic, between the lowest shapes and spins found at each charge, and include the weakly screened energy of charging a sheet in vacuum. Of the band gaps, only the screened hybrid's and G₀W₀'s have that energy too, so a level just beyond another method's edge (a negative depth) can be inside a free sheet's gap. The screened hybrid's depths can be a few tenths of an eV too large, as its gap is mostly wider than G₀W₀'s and lacks spin–orbit coupling. A substrate or a dielectric would narrow the gap, and make donors and acceptors shallower. A carrier spreads over the cell if its mean weight on the outer half of the atoms is over 60% of that on all. A charge that is only such a carrier isn't counted, and a method that doesn't hold a charge has no value for its levels. A defect that is positive at mid-gap acts as a donor, and one that is negative as an acceptor, while a neutral one may still be a deep trap. There two charges are given where a level lies within 0.1 eV, and a neutral defect's spread carrier counts as given up. The screening length is 2π times the in-plane polarisability. One-electron levels are Kohn–Sham eigenvalues above that method's valence band, aligned by the far atoms with no charge correction. They're among the ten bands on either side of the last filled one, less those that spread over the cell. Without spin or spin–orbit coupling each holds two electrons. HSE06's solid reservoirs have r²SCAN+rVV10's cells, which are scaled to its own minimum unless they hold layers, chains or molecules. In a limit that is rich in one of the host's elements, the monolayer sets the other's, and no further compound is considered. A method in which the monolayer is unstable against its elements has no such limits. Heights count from the bent sheet, and nearest atoms are in Å from the defect's middle, with z along the normal. Moments are Hirshfeld's. A small v is a vacancy.", "notes": ["In HSE06 and r²SCAN+rVV10 neutral v_Ga–H_ad is metastable, since the same atoms are lower as another defect, which is described at the end. No barrier between them was calculated, and no other neutral value is of that form.", "v_Ga–H_ad(+2) bends or strains the whole cell, so its energy depends on the cell's size.", "v_Ga–H_ad(-1) ended with another shape in rev-vdW-DF2 than it started with.", "In the screened hybrid the charge +2 is stable over less than 0.15 eV, which is within the method's error.", "In the screened hybrid the charge +1 is stable over less than 0.15 eV, which is within the method's error."], "host_values": {"lattice_constants_Å": {"HSE06": [3.776], "r²SCAN+rVV10": [3.751], "rev-vdW-DF2": [3.793]}, "bonds_in_HSE06_Å": {"Ga–Ga": [2.46], "Ga–Se": [2.47]}, "band_gap_eV": {"HSE06": 2.85, "screened hybrid": 3.74, "r²SCAN+rVV10": 2.59, "rev-vdW-DF2": 1.86, "r²SCAN+rVV10 with spin–orbit coupling": 2.57, "G₀W₀ from r²SCAN, on HSE06's structure": 3.68}, "valence_band_from_the_vacuum_eV": {"HSE06": -6.31, "screened hybrid": -6.79, "r²SCAN+rVV10": -6.08, "rev-vdW-DF2": -6.02, "r²SCAN+rVV10 with spin–orbit coupling": -6.06}, "static_screening_length_in_r²SCAN+rVV10_Å": 37.5, "carriers_trapped_by_the_perfect_sheet": {"about": "In the same cells and methods, the sheet with no defect was searched for a pair of holes or of electrons that traps itself, from joined atoms and broken bonds, and in HSE06 for a single carrier, from a few distortions. A positive depth means that they are lower trapped than in the band, and a negative one that the state is metastable. No barrier to trapping was calculated, and none of this was checked against a measurement.", "states": [{"carriers": "two electrons", "structure_in_HSE06": "One Ga lies 0.44 Å inwards and 0.91 Å sideways from a site of Ga, with 2 Ga at 2.42 and 2.65 Å and 2 Se at 2.49 Å. From it, that site's other neighbours are 1 Se at 3.48 Å. One Ga lies 0.45 Å inwards and 0.92 Å sideways from a site of Ga, with 2 Ga at 2.42 and 2.65 Å and 2 Se at 2.48 and 2.50 Å. From it, that site's other neighbours are 1 Se at 3.50 Å. Those two sites are 4.51 Å apart.", "transition": "(0/-2)", "below_the_conduction_band_eV": {"HSE06": -0.55, "screened hybrid": -0.11, "r²SCAN+rVV10": -0.57}}, {"carriers": "a hole", "structure_in_HSE06": "No bond is made or broken. The largest moment is 0.08 μB, on Se.", "transition": "(+1/0)", "above_the_valence_band_eV": {"HSE06": -0.27, "screened hybrid": 0.17}}, {"carriers": "two holes", "structure_in_HSE06": "Of the host's atoms, these have drawn apart: Ga–Ga from 2.46 to 4.26 Å.", "transition": "(+2/0)", "above_the_valence_band_eV": {"HSE06": -0.57, "screened hybrid": -0.21, "r²SCAN+rVV10": -0.91}}]}, "formation_energy_eV_per_formula_unit": {"HSE06": -1.42, "r²SCAN+rVV10": -1.26, "rev-vdW-DF2": -1.06}}, "formation_energy_when_neutral_eV": {"caution": "Some of these results are doubtful; see the notes after them.", "from H₂ gas and solid Ga (Cmce)": {"HSE06": 2.28, "r²SCAN+rVV10": 2.28, "rev-vdW-DF2": 2.07}, "on the two limits": "They are lower bounds, since a guest's own compounds with the host's elements may form first, which can raise them by several eV.", "Ga-rich, with H from H₂ gas": {"HSE06": 2.28, "r²SCAN+rVV10": 2.28, "rev-vdW-DF2": 2.07}, "Se-rich, with H from H₂ gas": {"HSE06": 0.86, "r²SCAN+rVV10": 1.02, "rev-vdW-DF2": 1.01}, "notes_on_the_results": {"caution": ["At the charge 0 the same atoms were 0.1 eV lower as another defect, in HSE06, which isn't counted."]}}, "energy_to_part_it_into_its_two_neutral_defects_eV": {"HSE06": 2.85, "r²SCAN+rVV10": 2.63, "rev-vdW-DF2": 2.37}, "charge_with_the_Fermi_level_at_mid_gap": {"HSE06": "0", "screened hybrid": "0", "r²SCAN+rVV10": "0", "rev-vdW-DF2": "0"}, "charges_stable_within_the_gap": {"HSE06": [0, -1, -2], "screened hybrid": [2, 1, 0, -1, -2]}, "charge_transition_levels": [{"transition": "(+2/+1)", "caution": "Some of these results are doubtful; see the notes after them.", "from_the_vacuum_eV": {"HSE06": -6.31, "screened hybrid": -6.52, "r²SCAN+rVV10": -6.57, "rev-vdW-DF2": -6.58, "r²SCAN+rVV10 with spin–orbit coupling": -6.58}, "above_the_valence_band_eV": {"HSE06": 0.0, "screened hybrid": 0.27, "r²SCAN+rVV10": -0.49, "rev-vdW-DF2": -0.56, "r²SCAN+rVV10 with spin–orbit coupling": -0.52}, "below_the_conduction_band_eV": {"HSE06": 2.85, "screened hybrid": 3.47, "r²SCAN+rVV10": 3.08, "rev-vdW-DF2": 2.42, "r²SCAN+rVV10 with spin–orbit coupling": 3.09}, "notes_on_the_results": {"caution": ["In the screened hybrid the perfect sheet's own level for trapped holes is deeper than this one or within 0.2 eV of it, so in this step the defect holds them little better, if at all. In HSE06 the charge +1 is never the lowest (negative U)."]}}, {"transition": "(+1/0)", "caution": "Some of these results are doubtful; see the notes after them.", "from_the_vacuum_eV": {"HSE06": -6.33, "screened hybrid": -6.37, "r²SCAN+rVV10": -6.21, "rev-vdW-DF2": -6.18, "r²SCAN+rVV10 with spin–orbit coupling": -6.2}, "above_the_valence_band_eV": {"HSE06": -0.02, "screened hybrid": 0.42, "r²SCAN+rVV10": -0.13, "rev-vdW-DF2": -0.16, "r²SCAN+rVV10 with spin–orbit coupling": -0.14}, "below_the_conduction_band_eV": {"HSE06": 2.86, "screened hybrid": 3.32, "r²SCAN+rVV10": 2.72, "rev-vdW-DF2": 2.03, "r²SCAN+rVV10 with spin–orbit coupling": 2.71}, "notes_on_the_results": {"caution": ["At the charge 0 the same atoms were 0.1 eV lower as another defect, in HSE06, which isn't counted. In HSE06 the charge +1 is never the lowest (negative U)."]}}, {"transition": "(0/-1)", "caution": "Some of these results are doubtful; see the notes after them.", "from_the_vacuum_eV": {"HSE06": -3.98, "screened hybrid": -4.13, "r²SCAN+rVV10": -4.04, "rev-vdW-DF2": -4.22, "r²SCAN+rVV10 with spin–orbit coupling": -4.04}, "above_the_valence_band_eV": {"HSE06": 2.33, "screened hybrid": 2.66, "r²SCAN+rVV10": 2.04, "rev-vdW-DF2": 1.8, "r²SCAN+rVV10 with spin–orbit coupling": 2.02}, "below_the_conduction_band_eV": {"HSE06": 0.51, "screened hybrid": 1.07, "r²SCAN+rVV10": 0.55, "rev-vdW-DF2": 0.06, "r²SCAN+rVV10 with spin–orbit coupling": 0.55}, "notes_on_the_results": {"caution": ["At the charge 0 the same atoms were 0.1 eV lower as another defect, in HSE06, which isn't counted."]}}, {"transition": "(-1/-2)", "caution": "Some of these results are doubtful; see the notes after them.", "from_the_vacuum_eV": {"HSE06": -3.73, "screened hybrid": -3.7, "r²SCAN+rVV10": -3.66, "rev-vdW-DF2": -3.89, "r²SCAN+rVV10 with spin–orbit coupling": -3.66}, "above_the_valence_band_eV": {"HSE06": 2.58, "screened hybrid": 3.09, "r²SCAN+rVV10": 2.42, "rev-vdW-DF2": 2.13, "r²SCAN+rVV10 with spin–orbit coupling": 2.4}, "below_the_conduction_band_eV": {"HSE06": 0.26, "screened hybrid": 0.64, "r²SCAN+rVV10": 0.17, "rev-vdW-DF2": -0.26, "r²SCAN+rVV10 with spin–orbit coupling": 0.17}, "notes_on_the_results": {"caution": ["At the charge -2 the same atoms were 0.9 eV lower as another defect, in r²SCAN+rVV10's rough search, which isn't counted."]}}, {"transition": "(+2/0)", "caution": "Some of these results are doubtful; see the notes after them.", "from_the_vacuum_eV": {"HSE06": -6.32, "screened hybrid": -6.45, "r²SCAN+rVV10": -6.39, "rev-vdW-DF2": -6.38, "r²SCAN+rVV10 with spin–orbit coupling": -6.39}, "above_the_valence_band_eV": {"HSE06": -0.01, "screened hybrid": 0.35, "r²SCAN+rVV10": -0.31, "rev-vdW-DF2": -0.36, "r²SCAN+rVV10 with spin–orbit coupling": -0.33}, "below_the_conduction_band_eV": {"HSE06": 2.86, "screened hybrid": 3.39, "r²SCAN+rVV10": 2.9, "rev-vdW-DF2": 2.22, "r²SCAN+rVV10 with spin–orbit coupling": 2.9}, "notes_on_the_results": {"caution": ["In the screened hybrid the perfect sheet's own level for trapped holes is deeper than this one or within 0.2 eV of it, so in this step the defect holds them little better, if at all. At the charge 0 the same atoms were 0.1 eV lower as another defect, in HSE06, which isn't counted."]}}], "agreement_of_the_methods": "HSE06, r²SCAN+rVV10 and rev-vdW-DF2 agree on the sign of the formation energy from the elements, and span 0.21 eV, or 9% of the largest. HSE06, screened hybrid, r²SCAN+rVV10 and rev-vdW-DF2 agree on its charge at mid-gap. From the vacuum, the 4 functionals' (+2/+1) levels span 0.27 eV, or 9% of HSE06's gap. From the vacuum, the 4 functionals' (+1/0) levels span 0.19 eV, or 7% of HSE06's gap. From the vacuum, the 4 functionals' (0/-1) levels span 0.24 eV, or 8% of HSE06's gap. From the vacuum, the 4 functionals' (-1/-2) levels span 0.23 eV, or 8% of HSE06's gap. From the vacuum, the 4 functionals' (+2/0) levels span 0.13 eV, or 5% of HSE06's gap.", "states": [{"charge": 2, "method": "HSE06", "net_spin_μB": 0, "structure": "One Se lies 1.18 Å inwards and 0.67 Å sideways from a site of Se, with 3 Ga at 2.50, 2.55 and 2.58 Å. One Se lies 1.54 Å inwards and 0.60 Å sideways from a site of Se, with 3 Ga at 2.32, 2.49 and 2.73 Å. One H lies 1.22 Å beyond the sheet's outer plane of atoms, leaning from its nearest atom, with 1 Se at 1.47 Å. A site of Ga is empty, and around it Ga–Se is 4.65 Å, against 4.22 Å in the perfect sheet. Of the host's atoms, these have drawn apart: Ga–Ga from 2.46 to 3.56 Å. The sheet bends by 0.5 Å across the cell.", "Bader_charges_e": ["Se -0.77", "Se -0.79", "H -0.03"], "one_electron_levels_in_the_gap_eV": {"HSE06": ["2.44: empty, 63% on Ga, 37% on Se", "2.48: empty, 53% on Ga, 47% on Se", "2.66: empty, 50% on Ga, 50% on Se", "2.72: empty, 52% on Se, 48% on Ga"], "r²SCAN+rVV10 with spin–orbit coupling": ["1.95 (×2): empty", "2.08 (×2): empty", "2.20 (×2): empty", "2.34 (×2): empty", "2.43 (×2): empty"]}, "charge_correction_eV": 2.95, "nearest_atoms": ["Se -0.13 1.61 -1.03", "Se 1.67 -1.59 -0.91", "H -3.00 -1.38 -3.73", "Se -2.12 -0.96 -2.63", "Ga 1.79 -3.52 -2.19", "Ga 1.76 -2.77 1.29", "Ga -0.14 0.63 1.27", "Ga 1.77 3.27 -0.70", "Ga -2.07 3.29 -0.80", "Ga 3.82 0.09 -0.83", "Ga -2.10 -3.20 -1.56", "Ga -4.03 0.12 -1.31", "Se -5.88 -0.97 -2.48", "Se -4.00 -4.32 -2.59", "Se 1.65 -0.67 2.49", "Se 1.67 5.32 -2.07", "Se -1.94 5.37 -2.14", "Se 3.48 2.16 -2.09", "Se -3.83 2.35 -2.27", "Se 5.45 -0.95 -2.31", "Ga 3.77 0.26 1.60"], "next_states_found": [{"higher_by_eV": {"HSE06": 0.23}, "net_spin_μB": 0, "structure": "One Se lies 1.68 Å inwards and 0.56 Å sideways from a site of Se, with 4 Ga at 2.35, 2.57, 2.73 and 2.90 Å. One H lies 1.19 Å beyond the sheet's outer plane of atoms, leaning from its nearest atom, with 1 Se at 1.47 Å. A site of Ga is empty, and around it Ga–Se is 2.45, 4.31 and 4.48 Å, against 4.22 Å in the perfect sheet and Se–Se is 3.67, 3.78 and 3.81 Å, against 3.78 Å in the perfect sheet. The two sites are 4.22 Å apart. Of the host's atoms, these have drawn together: Ga–Se from 4.22 to 2.45 Å. Of the host's atoms, these have drawn apart: Ga–Ga from 2.46 to 3.85 Å. The sheet bends by 0.5 Å across the cell."}]}, {"charge": 1, "method": "HSE06", "net_spin_μB": 1, "structure": "One Se lies 1.10 Å inwards and 0.60 Å sideways from a site of Se, with 3 Ga at 2.51 and 2.54 (×2) Å. One H lies 1.13 Å beyond the sheet's outer plane of atoms, leaning from its nearest atom, with 1 Se at 1.47 Å. A site of Ga is empty, and around it Ga–Se is 4.17 and 4.38 Å, against 4.22 Å in the perfect sheet and Se–Se is 3.89 Å, against 3.78 Å in the perfect sheet. The two sites are 2.46 Å apart. The sheet bends by 0.3 Å across the cell.", "largest_moments_μB": ["Se 0.27", "Ga 0.08", "Se 0.07", "Se 0.06", "Ga 0.06", "Se 0.05"], "Bader_charges_e": ["Se -0.74", "H -0.04"], "one_electron_levels_in_the_gap_eV": {"HSE06": ["2.76: up, empty, 54% on Se, 46% on Ga", "0.44: down, empty, 68% on Se, 32% on Ga", "2.77: down, empty, 54% on Se, 46% on Ga"], "r²SCAN+rVV10 with spin–orbit coupling": ["0.16: empty", "2.31 (×2): empty"]}, "charge_correction_eV": 0.74, "nearest_atoms": ["Se 0.70 1.03 -1.24", "H -2.16 -2.12 -3.62", "Se -1.27 -1.64 -2.55", "Ga 0.73 -0.07 1.02", "Se 2.61 -1.63 -2.36", "Ga -1.21 2.66 -0.88", "Ga 2.64 2.66 -0.89", "Ga -1.19 -3.90 -1.45", "Ga -3.18 -0.52 -1.31", "Se -5.02 -1.63 -2.46", "Se -3.11 -4.96 -2.51", "Se 2.54 4.76 -2.20", "Se -1.10 4.76 -2.19", "Se 4.43 1.68 -2.26", "Se -2.99 1.70 -2.31", "Se -1.05 -1.49 1.97", "Se 2.51 -1.50 1.97", "Ga 4.51 -0.60 -1.38", "Ga 2.65 -3.83 -1.49"], "next_states_found": [{"higher_by_eV": {"HSE06": 0.48}, "net_spin_μB": 1, "structure": "One Se lies 1.17 Å inwards and 0.68 Å sideways from a site of Se, with 3 Ga at 2.52, 2.54 and 2.57 Å. One Se lies 1.46 Å inwards and 0.61 Å sideways from a site of Se, with 3 Ga at 2.42, 2.46 and 2.61 Å. One H lies 1.20 Å beyond the sheet's outer plane of atoms, leaning from its nearest atom, with 1 Se at 1.47 Å. A site of Ga is empty, and around it Ga–Se is 4.66 Å, against 4.22 Å in the perfect sheet. Of the host's atoms, these have drawn apart: Ga–Ga from 2.46 to 3.10 Å. The sheet bends by 0.5 Å across the cell."}]}, {"charge": 0, "method": "HSE06", "net_spin_μB": 0, "structure": "One Se lies 1.09 Å inwards and 0.61 Å sideways from a site of Se, with 3 Ga at 2.52 (×2) and 2.56 Å. One H lies 1.09 Å beyond the sheet's outer plane of atoms, leaning from its nearest atom, with 1 Se at 1.47 Å. A site of Ga is empty, and around it Ga–Se is 4.22 and 4.36 Å, against 4.22 Å in the perfect sheet and Se–Se is 3.90 Å, against 3.78 Å in the perfect sheet. The two sites are 2.47 Å apart. The sheet bends by 0.3 Å across the cell.", "Bader_charges_e": ["Se -0.74", "H -0.05"], "one_electron_levels_in_the_gap_eV": {"HSE06": ["0.05: filled, 66% on Se, 34% on Ga", "0.24: filled, 75% on Se, 25% on Ga"], "r²SCAN+rVV10 with spin–orbit coupling": ["0.05 (×2): filled", "0.29 (×2): filled", "2.37 (×2): empty"]}, "nearest_atoms": ["Se 1.25 0.09 1.26", "H -2.94 -0.81 3.58", "Se -2.05 -0.27 2.54", "Ga 0.31 0.72 -1.00", "Se -0.08 3.09 2.47", "Ga 1.71 -2.35 0.89", "Ga 3.62 0.99 0.91", "Ga -3.95 0.95 1.44", "Ga -2.03 -2.48 1.31", "Se -3.91 -3.53 2.46", "Se -5.84 -0.21 2.50", "Se 5.40 -0.18 2.20", "Se 3.58 -3.33 2.19", "Se 3.67 3.00 2.32", "Se -0.01 -3.44 2.31", "Ga 1.71 4.19 1.36", "Ga -1.92 4.19 1.48", "Se -1.80 -0.15 -1.96", "Se -0.03 2.93 -1.99"], "next_states_found": [{"higher_by_eV": {"HSE06": 0.2}, "net_spin_μB": 0, "structure": "One H lies 1.11 Å beyond the sheet's outer plane of atoms, leaning from its nearest atom, with 1 Se at 1.47 Å. A site of Ga is empty, and around it Ga–Se is 2.73, 2.75 and 4.03 Å, against 4.22 Å in the perfect sheet and Se–Se is 3.22 and 3.69 (×2) Å, against 3.78 Å in the perfect sheet. Of the host's atoms, these have drawn together: Ga–Se from 4.22 to 2.73 Å and Ga–Se from 4.22 to 2.75 Å. The sheet bends by 0.2 Å across the cell."}]}, {"charge": -1, "method": "HSE06", "net_spin_μB": 1, "structure": "One H lies 1.06 Å beyond the sheet's outer plane of atoms, leaning from its nearest atom, with 1 Se at 1.47 Å. A site of Ga is empty, and around it Ga–Se is 3.90 (×2) and 4.12 Å, against 4.22 Å in the perfect sheet and Se–Se is 3.63 and 3.69 (×2) Å, against 3.78 Å in the perfect sheet.", "largest_moments_μB": ["Ga 0.44", "Se 0.13", "Se 0.12", "Se 0.12", "Se 0.05"], "Bader_charges_e": ["H -0.06"], "one_electron_levels_in_the_gap_eV": {"HSE06": ["0.06: up, filled, 70% on Se, 30% on Ga", "0.12: up, filled, 62% on Se, 38% on Ga", "0.31: up, filled, 79% on Se, 22% on Ga", "0.94: up, filled, 60% on Se, 40% on Ga", "0.08: down, filled, 68% on Se, 31% on Ga", "0.18: down, filled, 64% on Se, 36% on Ga", "0.39: down, filled, 81% on Se, 19% on Ga", "2.24: down, empty, 51% on Se, 48% on Ga"], "r²SCAN+rVV10 with spin–orbit coupling": ["0.10 (×2): filled", "0.13: filled", "0.17: filled", "0.33: filled", "0.41: filled", "0.99: filled", "1.78: empty"]}, "charge_correction_eV": 0.71, "nearest_atoms": ["H -1.39 -0.80 3.46", "Se -0.51 -0.29 2.41", "Ga 1.44 0.83 -1.05", "Se 3.18 -0.26 2.26", "Se 1.37 2.88 2.27", "Ga -0.48 -2.52 1.24", "Ga -2.42 0.84 1.24", "Se -2.39 -3.58 2.39", "Se -4.30 -0.28 2.39", "Ga 5.09 0.75 1.28", "Ga 3.20 4.03 1.28", "Ga -0.41 4.07 1.27", "Ga 3.32 -2.39 1.27"]}, {"charge": -2, "method": "HSE06", "net_spin_μB": 0, "structure": "One H lies 1.06 Å beyond the sheet's outer plane of atoms, leaning from its nearest atom, with 1 Se at 1.48 Å. A site of Ga is empty, and around it Ga–Se is 3.57 and 3.82 (×2) Å, against 4.22 Å in the perfect sheet and Se–Se is 3.77 (×2) and 3.81 Å, against 3.78 Å in the perfect sheet.", "Bader_charges_e": ["H -0.08"], "one_electron_levels_in_the_gap_eV": {"HSE06": ["0.07: filled, 62% on Se, 38% on Ga", "0.22 (×2): filled, 65% on Se, 35% on Ga", "0.48: filled, 81% on Se, 18% on Ga", "0.96: filled, 63% on Se, 36% on Ga"], "r²SCAN+rVV10 with spin–orbit coupling": ["0.07 (×2): filled", "0.21 (×2): filled", "0.25 (×2): filled", "0.59 (×2): filled", "1.01 (×2): filled"]}, "charge_correction_eV": 2.91, "nearest_atoms": ["H -1.38 -0.80 3.41", "Se -0.49 -0.28 2.35", "Ga 1.24 0.72 -0.61", "Se 1.37 2.99 2.46", "Se 3.27 -0.31 2.46", "Ga -0.48 -2.47 1.13", "Ga -2.38 0.82 1.13", "Se -2.39 -3.56 2.31", "Se -4.27 -0.29 2.31", "Ga 5.06 0.74 1.31", "Ga 3.17 4.02 1.31", "Ga -0.39 4.04 1.27", "Ga 3.30 -2.35 1.28"]}], "lowest_neutral_shapes_of_the_search": [{"method": "r²SCAN+rVV10, roughly, in the small cell", "above_the_lowest_eV": 0.0, "net_spin_μB": 0, "structure": "One Se lies 1.06 Å inwards and 0.61 Å sideways from a site of Se, with 3 Ga at 2.51 and 2.54 (×2) Å. One H lies 1.06 Å beyond the sheet's outer plane of atoms, leaning from its nearest atom, with 1 Se at 1.47 Å. A site of Ga is empty, and around it Ga–Se is 4.12 and 4.29 Å, against 4.19 Å in the perfect sheet and Se–Se is 3.80 Å, against 3.75 Å in the perfect sheet. The two sites are 2.46 Å apart."}, {"method": "r²SCAN+rVV10, roughly, in the small cell", "above_the_lowest_eV": 0.11, "net_spin_μB": 0, "structure": "One H lies 1.06 Å beyond the sheet's outer plane of atoms, leaning from its nearest atom, with 1 Se at 1.47 Å. A site of Ga is empty, and around it Ga–Se is 2.75 (×2) and 3.95 Å, against 4.19 Å in the perfect sheet and Se–Se is 3.23 and 3.62 (×2) Å, against 3.75 Å in the perfect sheet. Of the host's atoms, these have drawn together: Ga–Se from 4.19 to 2.75 Å and Ga–Se from 4.19 to 2.76 Å."}], "the_same_neutral_atoms_as_another_defect": {"lower_by_eV": {"HSE06": 0.06, "r²SCAN+rVV10": 0.06}, "method": "HSE06", "net_spin_μB": 0, "structure": "One Se lies 1.11 Å inwards and 0.58 Å sideways from a site of Se, with 3 Ga at 2.52 (×2) and 2.55 Å. One H lies 0.82 Å outwards and 1.08 Å sideways from a site of Ga, with 1 Se at 1.48 Å. From it, that site's other neighbours are 1 Se at 2.88 Å and 1 Ga at 3.48 Å. The two sites are 2.47 Å apart. The sheet bends by 0.3 Å across the cell."}, "run_times": ["r²SCAN+rVV10 single point in our DFT code (48 atoms): 17 s on 4 vCPUs (AMD EPYC).", "r²SCAN+rVV10 rough relaxations of the search, up to eight in turn, in our DFT code, 18 runs (48 atoms): 91 to 1,086 s each on 4 vCPUs (AMD EPYC 9755).", "relaxations with a learned potential, and not DFT (48 atoms): 11 s on one shared H100.", "r²SCAN+rVV10 single point in our DFT code, 7 runs (144 atoms): 81 to 513 s each on 16 vCPUs (AMD EPYC, AMD EPYC 9755).", "r²SCAN+rVV10 relaxation in our DFT code, 9 runs (144 atoms): 272 to 1,085 s each on 16 vCPUs (AMD EPYC 9755).", "HSE06 single point in our DFT code (144 atoms): 18 s on one H200.", "HSE06 relaxation in our DFT code, 15 runs (144 atoms): 18 to 75 s each on one H100.", "r²SCAN+rVV10 search for a lower electronic state in our DFT code, in which at least one calculation stopped for want of memory, 4 runs (144 atoms): 424 to 530 s each on 16 vCPUs (AMD EPYC 9755).", "r²SCAN+rVV10 search for a lower electronic state in our DFT code, 4 runs (144 atoms): 18 to 23 s each on one H100.", "HSE06 search for a lower electronic state in our DFT code, 6 runs (144 atoms): 64 to 99 s each on one H100.", "screened hybrid single point in our DFT code (144 atoms): 58 s on one H200.", "screened hybrid single point with a search for a lower electronic state in our DFT code, 5 runs (144 atoms): 77 to 209 s each on one H100.", "rev-vdW-DF2 single point in our DFT code (144 atoms): 75 s on 16 vCPUs (AMD EPYC).", "rev-vdW-DF2 relaxation with a search for a lower electronic state in our DFT code, 5 runs (144 atoms): 402 to 963 s each on 16 vCPUs (AMD EPYC 9755).", "r²SCAN+rVV10 spin–orbit single point in our DFT code (144 atoms): 21 s on one H200.", "r²SCAN+rVV10 spin–orbit single point with a search for a lower electronic state in our DFT code, 5 runs (144 atoms): 19 to 65 s each on one H100.", "r²SCAN+rVV10 search for a lower electronic state in our DFT code, 2 runs (144 atoms): 1,066 to 1,216 s each on 16 vCPUs (AMD EPYC 9755)."]}